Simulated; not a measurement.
{"material": "Co(0001) on TiSi₂(111) (C49 structure)", "family": "metal films on ceramics with which they would react", "design": {"metal": "Co(0001)", "substrate": "C49-TiSi2(111)"}, "interface": "Co(0001) on TiSi₂(111) (C49 structure)", "metal_structure": "hcp", "model": "A clean film on a clean face, at 0 K. It is strained to a common cell with at least six of its atoms to a layer, and never to a smaller one or a multiple of that, even where the two lattices match, so it usually meets the face at many different sites. The work of adhesion is the work to part them, or twice the metal's surface energy if that is less. The contact angle follows from it by the Young–Dupré equation.", "method": "r²SCAN+rVV10 with PAW at 450 eV, in the DFT code. The learned potential PET-MAD searched for the face's reconstruction and the film's placing, and DFT relaxed the lowest that it found, with the ceramic's lower half held and the film's outer layers rigid. There is no dipole correction. Each material's crystal and surface energy, and an insulator's band edges, were calculated once beforehand, and aren't among this design's timed runs.", "check_against_measurements": {"summary": "This method failed its check. On 45 pairs that would react, changes in the work of adhesion were 1.3 J/m² from those of liquid drops, mostly read at second hand, where 0.45 was allowed and predicting none gives 0.94. Under half of the large changes had the right sign. The drops' works were divided by 0.78, for temperature. A real drop lies on the products of its reaction, while this film lies on the unreacted crystal. The angle was not scored, and the height and any barrier are unchecked.", "properties": {}}, "known_limit": "The work to part is the strained film's, while the metal's surface energy is the unstrained one. The contact angle, the cap on the work of adhesion and any interface energy therefore mix the two, and may be biased where the strain changes the film's area by over 5%, as it does in this cell. The size of that bias wasn't calculated.", "warnings": ["The pair was screened for reactions by a potential with no spin, which can miss this metal's."], "work_of_adhesion_J_per_m2": 3.79, "work_to_part_J_per_m2": 3.79, "work_to_part_before_sides_relax_J_per_m2": 4.22, "work_to_part_by_PET_MAD_J_per_m2": 4.77, "given_back_as_sides_relax_J_per_m2": {"film": 0.09, "ceramic": 0.34}, "contact_angle_degrees": 61, "metal_surface_energy_J_per_m2": 2.55, "ceramic_surface_energy_mean_of_both_faces_J_per_m2": 1.95, "first_layer_above_highest_ceramic_atom_angstrom": 1.67, "first_layer_to_nearest_ceramic_atom": {"Co–Si": {"least_angstrom": 2.25, "mean_angstrom": 2.31, "film_atoms": 6, "film_atoms_near_the_least": 6, "near_means_within_angstrom": 0.35}, "Co–Ti": {"least_angstrom": 2.75, "mean_angstrom": 3.09, "film_atoms": 6, "film_atoms_near_the_least": 3, "near_means_within_angstrom": 0.35}}, "in_the_top_angstrom_of_a_cell_of_the_bare_face": "3 Si and 1 Ti", "area_angstrom2": 34.3, "film_principal_strains": [0.0698, 0.0162], "angle_as_laid_between_film_shortest_in_plane_bond_and_face_shortest_repeat_degrees": 0.0, "k_mesh": [5, 4, 1], "crystals": ["TiSi₂ is indexed in Cmcm, with a = 3.521 Å, b = 13.469 Å, c = 3.562 Å, as DFT relaxed it. It started from the Materials Project's entry mp-1077503, which PET-MAD relaxed first."], "structure_relaxed_by_PET_MAD": {"cell_angstrom": [[0.891, 4.929, 0.0], [-6.961, 0.0, 0.0], [0.0, 0.0, 27.272]], "elements": ["Si", "Ti", "Ti", "Si", "Si", "Si", "Si", "Ti", "Ti", "Si", "Si", "Si", "Si", "Ti", "Ti", "Si", "Si", "Si", "Si", "Ti", "Ti", "Si", "Si", "Si", "Co", "Co", "Co", "Co", "Co", "Co", "Co", "Co", "Co", "Co", "Co", "Co", "Co", "Co", "Co", "Co", "Co", "Co", "Co", "Co", "Co", "Co", "Co", "Co"], "positions_angstrom": [[-6.299, 2.991, 5.5], [-0.333, 0.614, 5.846], [-3.916, 3.774, 6.572], [-4.792, 1.391, 6.356], [-1.493, 4.621, 7.154], [-1.939, 2.167, 7.19], [-6.308, 0.433, 8.098], [0.478, 2.98, 8.179], [-3.852, 1.244, 8.912], [-3.904, 3.794, 9.05], [-1.472, 2.079, 9.744], [-1.036, 4.545, 9.746], [-5.494, 2.836, 10.581], [-6.506, 0.462, 10.64], [-2.931, 3.581, 11.412], [-4.134, 1.197, 11.554], [-0.551, 4.446, 12.162], [-1.007, 1.983, 12.159], [-5.565, 0.361, 14.028], [-5.541, 2.844, 13.186], [-2.989, 1.064, 13.735], [-2.951, 3.577, 14.142], [-0.653, 1.973, 14.487], [-0.207, 4.381, 14.499], [-8.386, 3.35, 16.028], [-7.838, 5.799, 16.068], [-10.236, 4.994, 15.932], [-12.517, 4.099, 15.946], [-9.837, 7.383, 15.931], [-12.111, 6.585, 15.973], [-7.211, 4.396, 17.896], [-6.771, 6.89, 17.901], [-9.312, 6.071, 17.917], [-11.734, 5.239, 17.899], [-9.805, 3.606, 17.915], [-11.284, 7.701, 17.907], [-8.246, 3.327, 19.769], [-7.8, 5.792, 19.769], [-10.269, 4.97, 19.769], [-12.738, 4.148, 19.769], [-9.824, 7.435, 19.769], [-12.293, 6.613, 19.769], [-7.274, 4.422, 21.772], [-6.829, 6.887, 21.772], [-9.298, 6.066, 21.772], [-11.767, 5.244, 21.772], [-9.743, 3.601, 21.772], [-11.321, 7.709, 21.772]]}, "structure_relaxed_by_DFT": {"cell_angstrom": [[0.891, 4.929, 0.0], [-6.961, 0.0, 0.0], [0.0, 0.0, 27.272]], "elements": ["Si", "Ti", "Ti", "Si", "Si", "Si", "Si", "Ti", "Ti", "Si", "Si", "Si", "Si", "Ti", "Ti", "Si", "Si", "Si", "Si", "Ti", "Ti", "Si", "Si", "Si", "Co", "Co", "Co", "Co", "Co", "Co", "Co", "Co", "Co", "Co", "Co", "Co", "Co", "Co", "Co", "Co", "Co", "Co", "Co", "Co", "Co", "Co", "Co", "Co"], "positions_angstrom": [[-6.299, 2.991, 5.5], [-0.333, 0.614, 5.846], [-3.916, 3.774, 6.572], [-4.792, 1.391, 6.356], [-1.493, 4.621, 7.154], [-1.939, 2.167, 7.19], [-6.308, 0.433, 8.098], [0.478, 2.98, 8.179], [-3.852, 1.244, 8.912], [-3.904, 3.794, 9.05], [-1.472, 2.079, 9.744], [-1.036, 4.545, 9.746], [-5.465, 2.836, 10.619], [-6.491, 0.453, 10.623], [-2.924, 3.577, 11.413], [-4.116, 1.191, 11.58], [-0.542, 4.444, 12.156], [-1.006, 1.971, 12.157], [-5.557, 0.4, 14.245], [-5.524, 2.841, 13.247], [-2.954, 1.038, 13.769], [-2.991, 3.571, 14.203], [-0.642, 1.963, 14.504], [-0.19, 4.379, 14.505], [-8.348, 3.339, 16.118], [-7.794, 5.787, 16.221], [-10.229, 4.967, 16.159], [-12.636, 4.103, 16.198], [-9.844, 7.381, 16.135], [-12.206, 6.624, 16.218], [-7.212, 4.39, 18.08], [-6.765, 6.889, 18.092], [-9.233, 6.055, 18.093], [-11.683, 5.226, 18.094], [-9.695, 3.576, 18.094], [-11.223, 7.69, 18.129], [-8.24, 3.321, 20.067], [-7.795, 5.785, 20.067], [-10.263, 4.964, 20.067], [-12.732, 4.142, 20.067], [-9.818, 7.428, 20.067], [-12.287, 6.607, 20.067], [-7.269, 4.416, 22.07], [-6.823, 6.881, 22.07], [-9.292, 6.059, 22.07], [-11.761, 5.238, 22.07], [-9.737, 3.595, 22.07], [-11.315, 7.702, 22.07]]}, "notes_on_the_results": {"warnings": ["By PET-MAD's energies of known phases, these two would react, by 0.54 eV an atom. This is their contact before any new phase has grown."]}, "run_times": ["search of a film's placings with PET-MAD (48 atoms): 45 s on 16 vCPUs (AMD EPYC).", "r²SCAN+rVV10 relaxation of a slab, 5 runs (24 to 48 atoms): 55 to 865 s each on 16 vCPUs (Intel Xeon)."]}